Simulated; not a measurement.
{"film": "amorphous Zr₂Al₂O₇", "guest": "Mn", "charge": "+2", "method": "Plane-wave PAW DFT in our DFT code, at Γ, in fixed periodic cells with one added atom of the guest. Many starts were proposed by a learned potential, and r²SCAN found every structure here, with a cutoff of 330 eV, coarse grids and a held total spin. Energies are single points at those structures, with a free spin and the program's search for lower electronic states, in r²SCAN, r²SCAN+rVV10 and PBEsol at 570 eV, and in HSE06 and DD-PBE0 at 510 eV. (The cutoffs are smooth, and the program's warnings quote their upper ends, 10% higher.) Another method may prefer another site, spin or path than r²SCAN's. DD-PBE0 is PBE0 with 1/ε∞ of exact exchange, here 0.26. A full shell with a wide gap was tested for a magnetic state only in r²SCAN. There is no spin–orbit coupling, and no thermal or zero-point term. A cell's highest filled and lowest empty Kohn–Sham levels are given where they lie at the guest, shifted for its images, which can put them outside the gap.", "cells": "The film is modelled by 6 periodic cells, with no surface, which were chosen from 8 for a low energy and a wide gap. First the learned potential PET-MAD-S 1.6 quenched them from the melt at a median rate of about 60 K/ps, with springs to keep hot anions from pairing. r²SCAN, in an earlier build of our DFT code, then aged each by keeping whichever of over 100 local disturbances lowered it, and r²SCAN+rVV10 relaxed it to zero stress. This record uses 2 of them.", "check_against_measurements": "This film and charge haven't been checked. In the method's main check, which it missed, singly charged ions' barriers in SiO₂ and As₂Se₃ were about a quarter too low. Six looser comparisons were from 56% too low to 31% too high, and four disputed or doubtful measurements were missed by factors of 2 to 9.", "known_errors": "Cells' barriers scatter by a median 21% of their mean. A missed chain leaves a barrier too high, and a missed site too low. Searched twice as hard from another seed, 11 barriers under 2.8 eV moved by a mean of 7% (37% at worst). Higher ones are usually too high: 11 moved by a mean of 12% (39% at worst), mostly downwards. The RPA, at r²SCAN's structures, differed from 113 full shells' barriers by a mean of 4%, and VASP's r²SCAN from 14 barriers by 1%. In cells four times as large, 9 barriers at charge +1 moved by a mean of 1.4%, and 3 other saddles weren't found again. Real films have rarer and deeper traps, and other defects, than a few small cells do.", "film_alone": {"atoms_in_a_cell": {"Al": 20, "O": 70, "Zr": 20}, "density_g_per_cm3": 4.74, "r²SCAN_permittivity_at_Γ_as_a_median_of_three_cells": {"static": 15.85, "optical": 3.91}, "gap_at_Γ_eV": {"r²SCAN": 4.27, "r²SCAN+rVV10": 4.26, "PBEsol": 3.74, "HSE06": 5.4, "DD-PBE0": 6.26}}, "definitions": "A cell's barrier is the highest top on the lowest chain of hops found that takes the guest from its lowest site to a site at least 10 Å away, and counts from the lowest site. The search, in r²SCAN, pulled the guest from the low sites in many directions, ran elastic bands between some of them, converged the saddles that mattered, and relaxed to both sides of each. The other methods were run only at the first site and r²SCAN's one or two highest tops, so they can miss their own highest. It's that atom's own barrier, with no field and no other defect. The charge is the whole cell's, and the barrier has no correction for its images. The film's strain energy is that of its atoms as they stand, with the guest taken away, over the untouched film. Its lasting change compares the last site with the first, each emptied and relaxed. Two of the film's atoms count as bonded up to 0.33 Å over their covalent radii's sum, unless both are Si, Ge, B or P and they share two or more N, O or C neighbours. A bond is listed as broken or made only if their distance also changes by over 0.5 Å, and a metal's contacts with metals, Si or Ge aren't listed.", "this_charge's_mean_energy_over_the_stablest_at_mid-gap_eV": {"r²SCAN": 0.0, "HSE06": 0.0}, "mean_barrier_eV": {"r²SCAN": 2.55, "r²SCAN+rVV10": 2.56, "PBEsol": 2.47, "HSE06": 2.61, "DD-PBE0": 2.63}, "methods_spread_percent_of_r²SCAN's": 6, "methods_agree_on_the_cells'_order": true, "rates": {"about": "log₁₀ of the rate a second of such a move, from each method's mean barrier, with an assumed prefactor of 10¹³ a second, no field, and the film and the charge unchanged. An error of 0.2 eV is 1.5 powers of ten at 400 °C.", "100 °C": {"r²SCAN": -21.4, "r²SCAN+rVV10": -21.6, "PBEsol": -20.4, "HSE06": -22.3, "DD-PBE0": -22.5, "r²SCAN's_slowest_and_fastest_cells": [-26.0, -17.0]}, "400 °C": {"r²SCAN": -6.1, "r²SCAN+rVV10": -6.2, "PBEsol": -5.5, "HSE06": -6.5, "DD-PBE0": -6.7, "r²SCAN's_slowest_and_fastest_cells": [-8.6, -3.6]}}, "by_cell": {"cell 1": {"search": "5 paths that a learned potential proposed, 387 pulls and 39 bands met 86 sites and 16 converged saddles, in 10,994 force calls, of which the last 3,709 gained little or nothing.", "barrier_eV": {"r²SCAN": 2.22, "r²SCAN+rVV10": 2.21, "PBEsol": 2.12, "HSE06": 2.36, "DD-PBE0": 2.38}, "r²SCAN": {"lowest_site": {"film's_bonds_changed": {"broken": {"Zr–O": 3}, "made": {"Al–O": 1, "Zr–O": 2}}, "neighbours_Å": "O 1.99, O 2.06, O 2.10, O 2.21, O 2.23, O 2.37, O 2.60", "guest's_Bader_charge_e": 1.47, "cell's_moment_μB": 5.0, "guest's_Hirshfeld_moment_μB": 4.35, "highest_filled_level": {"over_the_film's_valence_edge_eV": 1.29, "share_on_the_guest": 0.61}, "film's_strain_energy_eV": 1.93, "atoms_within_3.6_Å_of_the_guest_xyz": "O 1.76 -0.78 -0.47; O 0.02 0.03 2.06; O 0.29 1.22 -1.68; O -1.32 1.75 0.30; O -0.41 -1.26 -1.80; O -1.99 -1.26 0.17; O 1.37 2.15 0.51; Al -2.63 0.45 0.09; Al -0.91 0.29 -2.77; Zr 2.43 1.30 -1.04; Zr -1.40 -1.63 2.14; O -2.49 0.25 1.99; O -2.68 0.43 -1.76; Zr -1.11 1.98 2.35; Al 1.43 -0.59 2.91; Zr -0.12 3.15 -1.03; Zr -1.23 -2.92 -1.00; Zr 1.55 -1.73 -2.40; O -0.60 -3.29 0.93"}, "highest_top": {"distance_from_the_lowest_site_Å": 6.1, "film's_bonds_changed_since_then": {"broken": {"Al–O": 3, "Zr–O": 2}, "made": {"Al–O": 2, "Zr–O": 3}}, "neighbours_Å": "O 1.84, O 1.93, O 1.97, O 2.30", "guest's_Bader_charge_e": 1.39, "cell's_moment_μB": 5.0, "guest's_Hirshfeld_moment_μB": 4.27, "highest_filled_level": {"over_the_film's_valence_edge_eV": 0.96, "share_on_the_guest": 0.55}, "film's_strain_energy_eV": 3.98, "atoms_within_3.6_Å_of_the_guest_xyz": "O -0.94 0.28 1.56; O 0.77 1.76 -0.20; O 0.70 -1.39 -1.21; O -1.69 -0.21 -1.54; Al -0.03 -0.24 -2.54; Al 0.56 2.24 1.48; Al 0.11 -2.86 -0.31; O 1.60 1.07 2.22; O 0.44 -2.54 1.42; Al 2.56 -0.77 -1.35; O 1.73 0.44 -2.47; Zr -1.47 -1.70 2.09; O -1.64 -2.73 0.09; O 3.21 0.49 -0.20; Zr -2.78 1.25 1.34; O -3.11 -0.83 1.17"}, "hops": [{"top_eV": 1.89, "neighbours_at_the_top_Å": "O 2.03, O 2.04, O 2.09, O 2.09, O 2.17", "next_site_eV": 1.06, "neighbours_there_Å": "O 1.94, O 2.00, O 2.01, O 2.17", "guest_moves_Å": 2.6, "film's_largest_move_Å": 2.3, "lesser_sites_passed": 3}, {"top_eV": 2.22, "neighbours_at_the_top_Å": "O 1.99, O 2.13, O 2.19, O 2.27, O 2.33, O 2.60", "next_site_eV": 0.97, "neighbours_there_Å": "O 1.98, O 2.15, O 2.16, O 2.29, O 2.35, O 2.61", "guest_moves_Å": 2.1, "film's_largest_move_Å": 2.3, "lesser_sites_passed": 2}, {"top_eV": 2.22, "neighbours_at_the_top_Å": "O 1.84, O 1.93, O 1.97, O 2.30", "next_site_eV": 1.86, "neighbours_there_Å": "O 1.91, O 1.92, O 2.10, O 2.12, O 2.44", "guest_moves_Å": 3.1, "film's_largest_move_Å": 1.4, "lesser_sites_passed": 2}, {"top_eV": 2.01, "neighbours_at_the_top_Å": "O 1.90, O 1.92, O 2.22, O 2.29, O 2.51", "next_site_eV": 0.24, "neighbours_there_Å": "O 2.00, O 2.08, O 2.08, O 2.08, O 2.24, O 2.33", "guest_moves_Å": 2.6, "film's_largest_move_Å": 1.3}, {"top_eV": 1.85, "neighbours_at_the_top_Å": "O 1.86, O 1.95, O 1.98, O 2.29", "next_site_eV": 1.59, "neighbours_there_Å": "O 2.00, O 2.04, O 2.06, O 2.17, O 2.19, O 2.25, Al 2.59", "guest_moves_Å": 2.7, "film's_largest_move_Å": 0.4}, {"top_eV": 2.03, "neighbours_at_the_top_Å": "O 1.88, O 1.93, O 1.98, O 2.53, Zr 2.79", "next_site_eV": 1.57, "neighbours_there_Å": "O 1.97, O 2.00, O 2.13, O 2.18, O 2.27, Zr 2.69", "guest_moves_Å": 1.9, "film's_largest_move_Å": 0.5}], "film's_bonds_changed_at_the_end": {"broken": {"Zr–O": 3}, "made": {"Zr–O": 4}}, "lasting_change_in_the_film_eV": -0.07}}, "cell 2": {"search": "5 paths that a learned potential proposed, 235 pulls and 10 bands met 95 sites and 29 converged saddles, in 8,078 force calls, of which the last 4,733 gained little or nothing.", "barrier_eV": {"r²SCAN": 2.88, "r²SCAN+rVV10": 2.91, "PBEsol": 2.82, "HSE06": 2.87, "DD-PBE0": 2.88}, "r²SCAN": {"lowest_site": {"film's_bonds_changed": {"broken": {"Zr–O": 3}, "made": {"Al–O": 1, "Zr–O": 3}}, "neighbours_Å": "O 2.06, O 2.07, O 2.07, O 2.09", "guest's_Bader_charge_e": 1.5, "cell's_moment_μB": 5.0, "guest's_Hirshfeld_moment_μB": 4.48, "highest_filled_level": {"over_the_film's_valence_edge_eV": 0.84, "share_on_the_guest": 0.59}, "film's_strain_energy_eV": 2.43, "atoms_within_3.6_Å_of_the_guest_xyz": "O -1.77 -1.04 -0.17; O -0.83 1.21 1.46; O 0.51 1.84 -0.80; O 1.29 -1.64 0.17; O -0.22 0.36 -2.67; Al -0.22 2.75 0.79; O -0.30 -1.20 2.77; Zr 1.23 -2.17 -1.92; Al -3.19 0.04 -0.28; O 2.37 -0.47 -2.18; O -2.69 1.25 -1.47; O 3.08 1.24 0.26; Al 2.90 -1.31 1.02; Zr -1.94 0.11 2.72; Al 1.47 0.99 -2.89; O 2.46 -0.30 2.34; Zr -1.11 2.34 -2.23; O 1.56 2.93 1.17; O -0.60 -2.11 -2.81; Al 2.25 2.72 -0.53"}, "highest_top": {"distance_from_the_lowest_site_Å": 3.4, "film's_bonds_changed_since_then": {"broken": {"Zr–O": 1}, "made": {"Al–O": 1}}, "neighbours_Å": "O 1.94, O 1.95, O 2.01, O 2.07, O 2.53", "guest's_Bader_charge_e": 1.43, "cell's_moment_μB": 5.0, "guest's_Hirshfeld_moment_μB": 4.27, "highest_filled_level": {"over_the_film's_valence_edge_eV": 1.02, "share_on_the_guest": 0.59}, "film's_strain_energy_eV": 3.49, "atoms_within_3.6_Å_of_the_guest_xyz": "O -0.83 0.56 -1.66; O 0.30 0.63 1.82; O 1.65 -0.60 -0.98; O -0.15 -2.04 0.33; O -2.21 1.06 0.64; Zr 0.23 -1.36 2.34; Al -1.01 1.90 1.70; Al 0.94 -2.43 -1.08; O 2.09 1.90 -0.79; Zr 1.21 1.06 -2.50; O -0.36 2.92 0.42; Zr -1.75 2.37 -1.11; O -1.88 -0.99 2.34; Al -3.12 -0.52 1.11; O 2.33 -2.21 1.29; O 0.13 -2.20 -2.67; Zr -1.62 -0.99 -2.92; Zr 3.48 -0.47 0.03"}, "hops": [{"top_eV": 2.88, "neighbours_at_the_top_Å": "O 1.94, O 1.95, O 2.01, O 2.07, O 2.53", "next_site_eV": 2.63, "neighbours_there_Å": "O 1.95, O 2.03, O 2.07, O 2.23, O 2.25", "guest_moves_Å": 4.2, "film's_largest_move_Å": 0.6, "lesser_sites_passed": 2}, {"top_eV": 2.88, "neighbours_at_the_top_Å": "O 1.95, O 1.98, O 2.23, O 2.29, Al 2.42, O 2.50", "next_site_eV": 1.37, "neighbours_there_Å": "O 2.05, O 2.07, O 2.08, O 2.09, O 2.12, O 2.63", "guest_moves_Å": 3.9, "film's_largest_move_Å": 0.9, "lesser_sites_passed": 5}, {"top_eV": 2.66, "neighbours_at_the_top_Å": "O 1.89, O 1.94, O 2.01, O 2.41", "next_site_eV": 1.76, "neighbours_there_Å": "O 2.09, O 2.21, O 2.26, O 2.28, O 2.28, O 2.30, O 2.38, Al 2.57", "guest_moves_Å": 3.4, "film's_largest_move_Å": 1.0}, {"top_eV": 2.38, "top_is": "the highest point of a pull or a band, as no saddle converged", "neighbours_at_the_top_Å": "O 2.04, O 2.06, O 2.09, O 2.43, O 2.49", "next_site_eV": 1.25, "neighbours_there_Å": "O 2.02, O 2.08, O 2.10, O 2.13, O 2.19", "guest_moves_Å": 1.7, "film's_largest_move_Å": 0.8}, {"top_eV": 2.87, "neighbours_at_the_top_Å": "O 1.93, O 1.99, O 2.06, O 2.38, O 2.48, O 2.53", "next_site_eV": 1.34, "neighbours_there_Å": "O 1.98, O 2.00, O 2.02, O 2.06, O 2.52, O 2.63", "guest_moves_Å": 3.6, "film's_largest_move_Å": 0.6}], "film's_bonds_changed_at_the_end": {"broken": {"Al–O": 2, "Zr–O": 2}, "made": {"Al–O": 1, "Zr–O": 2}}, "lasting_change_in_the_film_eV": -0.4}}}, "run_times": ["further relaxations at one charge, in r²SCAN at the searches' cutoff, in our DFT code, 2 runs (111 atoms): 141 to 153 s each on one H100.", "a stretch of the search for hops, in r²SCAN at the searches' cutoff, in our DFT code, 5 runs (111 atoms): 554 to 960 s each on one H100.", "searches for saddles and their ends with a learned potential, and not DFT, 4 runs (111 atoms): 227 to 686 s each on one shared H100.", "saddles from proposed paths, in r²SCAN at the searches' cutoff, in our DFT code, 2 runs (111 atoms): 97 to 105 s each on one H100.", "bands that could complete a lower chain, in r²SCAN at the searches' cutoff, in our DFT code, 2 runs (111 atoms): 21 to 47 s each on one H100.", "single points in r²SCAN, with the search for lower states, in our DFT code, 8 runs (110 to 111 atoms): 135 to 959 s each on 8 vCPUs (AMD EPYC 9755).", "single points in r²SCAN, then r²SCAN+rVV10, then PBEsol, with the search for lower states, in our DFT code, 6 runs (111 atoms): 243 to 324 s each on 8 vCPUs (AMD EPYC 9755).", "single points in HSE06, then DD-PBE0, with the search for lower states, in our DFT code, 6 runs (111 atoms): 29 to 52 s each on one H100.", "relaxations of the film with the guest taken out, in r²SCAN at the searches' cutoff, in our DFT code, 2 runs (110 atoms): 139 to 163 s each on 4 vCPUs (AMD EPYC 9755)."]}